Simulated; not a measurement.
{"series": "(Cp)* (Cp is cyclopentadienyl, C5H5), on the clean faces of conductors", "what_changes": "the face", "about": "These values are gathered from the members' own records, and the series may have further members that aren't given here. A pair of members is compared in the methods that have both. The methods disagree on it if two put it in opposite orders, each by more than any stated margin, and it's otherwise too close to tell if one is within that margin. Signs are counted likewise. A percentage is null where the mean size is within the margin. Agreement between methods doesn't show that they're right.", "quantities": [{"quantity": "the energy of 5 CH4(g) → (Cp)* + 7.5 H2(g), in eV", "methods_and_checks": ["Plane-wave PAW DFT. rev-vdW-DF2 made the structures and vibrations, from starts that learned potentials proposed, and r²SCAN+rVV10, optB88-vdW and RPBE are single points on those structures. optB88-vdW is close kin to rev-vdW-DF2, so their agreement shows little, and RPBE has no dispersion, so it binds large fragments too weakly. A star marks what is adsorbed. Each fragment is alone in its cell on a clean face, where a film that grows is crowded and rough. Energies are electronic, with no zero-point energy unless they say so. Against 9 binding energies of H, O and small molecules on Ru, Rh and Ir, derived from measurements, the mean absolute error was 0.33 eV (29% of the mean size) in rev-vdW-DF2, 0.49 (43%) in r²SCAN+rVV10, 0.33 (29%) in optB88-vdW and 0.29 (25%) in RPBE. In rev-vdW-DF2, all of them were too strong. RPBE's error is mostly that of NH₃ and two alkanes, which it binds too weakly or not at all. In rev-vdW-DF2, 7 differences between them of over 0.2 eV (0.61 on average) were 25% off, and 100% had the right sign. So rev-vdW-DF2 missed our pass mark (0.2 eV and 25%, with differences under 50% off and 85% right in sign). Trends between faces are barely tested. No measured case had a halogen, a precursor or a large ligand, or was on Mo or a compound."], "members": [{"member": "Al₃Sc(111)", "rev-vdW-DF2": 4.34, "r²SCAN+rVV10": 5.09, "optB88-vdW": 4.32, "RPBE": 5.83}, {"member": "Al₃Ta(110)", "rev-vdW-DF2": 4.91, "r²SCAN+rVV10": 5.67, "optB88-vdW": 4.84, "RPBE": 6.17}, {"member": "Al₃Ti(110)", "rev-vdW-DF2": 5.18, "r²SCAN+rVV10": 5.94, "optB88-vdW": 5.11, "RPBE": 6.44}, {"member": "C49-TiSi₂(021)", "rev-vdW-DF2": 5.28, "r²SCAN+rVV10": 5.96, "optB88-vdW": 5.24, "RPBE": 6.79}, {"member": "C54-TiSi₂(111)", "note": "It moves an atom of the slab by 1.39 Å, so it doesn't simply lie on the face as that was cut.", "rev-vdW-DF2": 5.29, "r²SCAN+rVV10": 6.04, "optB88-vdW": 5.14, "RPBE": 6.63}, {"member": "C54-TiSi₂(131)", "rev-vdW-DF2": 3.81, "r²SCAN+rVV10": 4.55, "optB88-vdW": 3.8, "RPBE": 5.4}, {"member": "Co(0001)", "rev-vdW-DF2": 4.25, "r²SCAN+rVV10": 4.96, "optB88-vdW": 4.37, "RPBE": 6.26}, {"member": "CoAl(110)", "rev-vdW-DF2": 4.64, "r²SCAN+rVV10": 5.14, "optB88-vdW": 4.77, "RPBE": 6.41}, {"member": "CoSi(100)", "rev-vdW-DF2": 4.79, "r²SCAN+rVV10": 5.42, "optB88-vdW": 4.78, "RPBE": 6.36}, {"member": "CoSi₂(110)", "rev-vdW-DF2": 4.89, "r²SCAN+rVV10": 5.46, "optB88-vdW": 4.9, "RPBE": 6.56}, {"member": "CoSi₂(111)", "rev-vdW-DF2": 5.4, "r²SCAN+rVV10": 5.9, "optB88-vdW": 5.47, "RPBE": 6.96}, {"member": "CsCl-type RuSi(110)", "rev-vdW-DF2": 5.1, "r²SCAN+rVV10": 5.81, "optB88-vdW": 5.18, "RPBE": 6.88}, {"member": "Cu(111)", "rev-vdW-DF2": 5.21, "r²SCAN+rVV10": 5.57, "optB88-vdW": 5.2, "RPBE": 6.96}, {"member": "D0₂₃-ZrAl₃(110)", "rev-vdW-DF2": 4.88, "r²SCAN+rVV10": 5.58, "optB88-vdW": 4.82, "RPBE": 6.13}, {"member": "HfN(100)", "rev-vdW-DF2": 4.03, "r²SCAN+rVV10": 4.45, "optB88-vdW": 3.87, "RPBE": 5.58}, {"member": "HfSi(210)", "rev-vdW-DF2": 4.41, "r²SCAN+rVV10": 5.13, "optB88-vdW": 4.35, "RPBE": 5.88}, {"member": "Ir(100)", "rev-vdW-DF2": 2.88, "r²SCAN+rVV10": 3.26, "optB88-vdW": 3.01, "RPBE": 4.8}, {"member": "Ir(111)", "rev-vdW-DF2": 3.66, "r²SCAN+rVV10": 4.05, "optB88-vdW": 3.8, "RPBE": 5.62}, {"member": "Ir(211)", "rev-vdW-DF2": 3.14, "r²SCAN+rVV10": 3.54, "optB88-vdW": 3.28, "RPBE": 4.92}, {"member": "IrAl(110)", "rev-vdW-DF2": 4.71, "r²SCAN+rVV10": 5.29, "optB88-vdW": 4.82, "RPBE": 6.36}, {"member": "IrSi(011)", "rev-vdW-DF2": 4.89, "r²SCAN+rVV10": 5.38, "optB88-vdW": 4.94, "RPBE": 6.39}, {"member": "MnP-type RhSi(011)", "rev-vdW-DF2": 5.0, "r²SCAN+rVV10": 5.64, "optB88-vdW": 4.95, "RPBE": 6.45}, {"member": "Mo(110)", "rev-vdW-DF2": 3.5, "r²SCAN+rVV10": 4.03, "optB88-vdW": 3.63, "RPBE": 5.33}, {"member": "Mo(111)", "rev-vdW-DF2": 3.61, "r²SCAN+rVV10": 4.16, "optB88-vdW": 3.61, "RPBE": 5.16}, {"member": "Mo(321)", "rev-vdW-DF2": 3.1, "r²SCAN+rVV10": 3.54, "optB88-vdW": 3.16, "RPBE": 4.66}, {"member": "Mo₃Si(110)", "rev-vdW-DF2": 5.17, "r²SCAN+rVV10": 5.91, "optB88-vdW": 5.13, "RPBE": 6.61}, {"member": "Mo₅Si₃(110)", "rev-vdW-DF2": 5.19, "r²SCAN+rVV10": 5.9, "optB88-vdW": 5.18, "RPBE": 6.73}, {"member": "NbSi₂(10-12)", "rev-vdW-DF2": 5.09, "r²SCAN+rVV10": 5.72, "optB88-vdW": 5.09, "RPBE": 6.54}, {"member": "Ni(111)", "rev-vdW-DF2": 4.16, "r²SCAN+rVV10": 4.78, "optB88-vdW": 4.25, "RPBE": 6.11}, {"member": "NiAl(100)", "rev-vdW-DF2": 3.73, "r²SCAN+rVV10": 4.34, "optB88-vdW": 3.65, "RPBE": 5.27}, {"member": "NiAl(110)", "rev-vdW-DF2": 5.38, "r²SCAN+rVV10": 5.9, "optB88-vdW": 5.48, "RPBE": 7.09}, {"member": "NiSi(010)", "rev-vdW-DF2": 4.19, "r²SCAN+rVV10": 4.59, "optB88-vdW": 4.25, "RPBE": 5.84}, {"member": "NiSi(111)", "rev-vdW-DF2": 4.28, "r²SCAN+rVV10": 4.75, "optB88-vdW": 4.32, "RPBE": 5.93}, {"member": "NiSi₂(111)", "rev-vdW-DF2": 5.19, "r²SCAN+rVV10": 5.86, "optB88-vdW": 5.1, "RPBE": 6.52}, {"member": "Ni₂Al₃(10-11)", "rev-vdW-DF2": 4.31, "r²SCAN+rVV10": 5.03, "optB88-vdW": 4.22, "RPBE": 5.74}, {"member": "Pt(111)", "rev-vdW-DF2": 3.92, "r²SCAN+rVV10": 4.27, "optB88-vdW": 4.04, "RPBE": 5.93}, {"member": "PtSi(011)", "rev-vdW-DF2": 4.78, "r²SCAN+rVV10": 5.26, "optB88-vdW": 4.82, "RPBE": 6.2}, {"member": "Rh(100)", "rev-vdW-DF2": 3.15, "r²SCAN+rVV10": 3.55, "optB88-vdW": 3.24, "RPBE": 5.1}, {"member": "Rh(111)", "rev-vdW-DF2": 3.6, "r²SCAN+rVV10": 4.01, "optB88-vdW": 3.69, "RPBE": 5.55}, {"member": "Rh(211)", "rev-vdW-DF2": 3.47, "r²SCAN+rVV10": 3.93, "optB88-vdW": 3.55, "RPBE": 5.26}, {"member": "RhAl(110)", "rev-vdW-DF2": 4.88, "r²SCAN+rVV10": 5.49, "optB88-vdW": 4.94, "RPBE": 6.52}, {"member": "Ru(0001)", "rev-vdW-DF2": 3.56, "r²SCAN+rVV10": 4.04, "optB88-vdW": 3.69, "RPBE": 5.51}, {"member": "Ru(10-11)", "rev-vdW-DF2": 3.27, "r²SCAN+rVV10": 3.7, "optB88-vdW": 3.47, "RPBE": 5.35}, {"member": "Ru(10-15)", "rev-vdW-DF2": 3.3, "r²SCAN+rVV10": 3.78, "optB88-vdW": 3.41, "RPBE": 5.15}, {"member": "ScSi(010)", "rev-vdW-DF2": 3.97, "r²SCAN+rVV10": 4.65, "optB88-vdW": 3.87, "RPBE": 5.32}, {"member": "TaSi₂(10-12)", "rev-vdW-DF2": 5.19, "r²SCAN+rVV10": 5.8, "optB88-vdW": 5.19, "RPBE": 6.64}, {"member": "TiN(100)", "rev-vdW-DF2": 4.79, "r²SCAN+rVV10": 5.3, "optB88-vdW": 4.64, "RPBE": 6.36}, {"member": "TiSi(210)", "rev-vdW-DF2": 4.59, "r²SCAN+rVV10": 5.38, "optB88-vdW": 4.54, "RPBE": 6.1}, {"member": "Ti₅Si₃(0001)", "note": "It has no spin in r²SCAN+rVV10, which would make the slab a stronger magnet. Its energy includes rev-vdW-DF2's change with spin less the clean slab's, of -0.02 eV. It had the program's warning on its electronic state: unconfirmed state.", "rev-vdW-DF2": 3.7, "r²SCAN+rVV10": 4.42, "optB88-vdW": 3.77, "RPBE": 5.51}, {"member": "W(110)", "rev-vdW-DF2": 3.51, "r²SCAN+rVV10": 3.92, "optB88-vdW": 3.7, "RPBE": 5.33}, {"member": "ZrSi₂(021)", "rev-vdW-DF2": 5.03, "r²SCAN+rVV10": 5.7, "optB88-vdW": 4.99, "RPBE": 6.56}, {"member": "hexagonal MoSi₂(10-11)", "rev-vdW-DF2": 5.37, "r²SCAN+rVV10": 6.03, "optB88-vdW": 5.36, "RPBE": 6.74}, {"member": "tetragonal MoSi₂(110)", "rev-vdW-DF2": 4.83, "r²SCAN+rVV10": 5.55, "optB88-vdW": 4.91, "RPBE": 6.64}, {"member": "tetragonal MoSi₂(112)", "note": "It moves an atom of the slab by 1.29 Å, so it doesn't simply lie on the face as that was cut.", "rev-vdW-DF2": 4.96, "r²SCAN+rVV10": 5.64, "optB88-vdW": 4.89, "RPBE": 6.39}, {"member": "β-Mo₂N(001)", "rev-vdW-DF2": 3.85, "r²SCAN+rVV10": 4.45, "optB88-vdW": 3.91, "RPBE": 5.86}, {"member": "γ-TiAl(110)", "rev-vdW-DF2": 5.32, "r²SCAN+rVV10": 6.08, "optB88-vdW": 5.24, "RPBE": 6.55}, {"member": "δ-Ni₂Si(100)", "rev-vdW-DF2": 4.49, "r²SCAN+rVV10": 5.12, "optB88-vdW": 4.56, "RPBE": 6.15}, {"member": "ε-TaN(10-11)", "rev-vdW-DF2": 3.66, "r²SCAN+rVV10": 4.08, "optB88-vdW": 3.67, "RPBE": 5.63}, {"member": "η₂-CuAl(001)", "rev-vdW-DF2": 4.78, "r²SCAN+rVV10": 5.51, "optB88-vdW": 4.68, "RPBE": 6.16}, {"member": "θ-CuAl₂(001)", "rev-vdW-DF2": 4.99, "r²SCAN+rVV10": 5.75, "optB88-vdW": 4.93, "RPBE": 6.26}, {"member": "θ-CuAl₂(101)", "rev-vdW-DF2": 5.19, "r²SCAN+rVV10": 5.76, "optB88-vdW": 5.15, "RPBE": 6.59}], "agreement": {"margin": 0.05, "all methods but RPBE": {"on_each_member's_sign": {"agree": 61, "disagree": 0}, "on_each_pair's_order": {"agree": 1602, "disagree": 65, "too_close_to_tell": 163}}, "all methods": {"on_each_member's_sign": {"agree": 61, "disagree": 0}, "on_each_pair's_order": {"agree": 1485, "disagree": 170, "too_close_to_tell": 175}}, "r²SCAN+rVV10 against rev-vdW-DF2": {"on_each_member's_sign": {"agree": 61, "disagree": 0}, "on_each_pair's_order": {"agree": 1673, "disagree": 26, "too_close_to_tell": 131}, "mean_difference": 0.586, "mean_absolute_difference_as_percent_of_the_mean_size": 13.3, "mean_absolute_difference_in_changes_between_members_as_percent_of_their_mean_size": 18.2}, "optB88-vdW against rev-vdW-DF2": {"on_each_member's_sign": {"agree": 61, "disagree": 0}, "on_each_pair's_order": {"agree": 1665, "disagree": 12, "too_close_to_tell": 153}, "mean_difference": 0.0187, "mean_absolute_difference_as_percent_of_the_mean_size": 1.7, "mean_absolute_difference_in_changes_between_members_as_percent_of_their_mean_size": 12.2}, "RPBE against rev-vdW-DF2": {"on_each_member's_sign": {"agree": 61, "disagree": 0}, "on_each_pair's_order": {"agree": 1559, "disagree": 103, "too_close_to_tell": 168}, "mean_difference": 1.62, "mean_absolute_difference_as_percent_of_the_mean_size": 36.7, "mean_absolute_difference_in_changes_between_members_as_percent_of_their_mean_size": 32.1}}}]}